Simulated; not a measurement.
{"formula": "Zr2ON2", "space_group": "P1", "property": "effective masses", "method": {"name": "r²SCAN without spin–orbit coupling or phonons, as the bare bands' conductivity masses, averaged over each edge's carriers at 300 K", "program": "The DFT code and BoltzTraP2 26.3.1", "known_error": "In our tests against HSE06 with spin–orbit coupling, r²SCAN's mean masses were 8% off for the electrons of 12 semiconductors and 13% off for the holes of nine, which were mostly too light."}, "notes": ["A carrier's mass is the harmonic mean over directions.", "The distance to the next band is the least at one k-point, among the states within 0.1 eV of the edge.", "Coordinates of k are in the reciprocal axes of the conventional cell.", "The remaining notes are on the crystal's structure and ground state.", "The gap in r²SCAN is typically 20 to 30% too narrow, by our tests."], "structure": {"cell": {"a": 8.761, "b": 8.791, "c": 8.792, "alpha": 109.59, "beta": 109.48, "gamma": 109.22}, "sites": [["Zr", "1a", 0, 0, 0], ["Zr", "1a", 0.0064, 0.5044, 0.5027], ["Zr", "1a", 0.0368, 0.2854, 0.8138], ["Zr", "1a", 0.2151, 0.2425, 0.535], ["Zr", "1a", 0.2419, 0.0328, 0.7836], ["Zr", "1a", 0.2593, 0.5441, 0.2823], ["Zr", "1a", 0.2909, 0.8202, 0.0354], ["Zr", "1a", 0.4684, 0.7853, 0.7483], ["Zr", "1a", 0.4953, 0.5599, 0.0691], ["Zr", "1a", 0.5051, 0.0651, 0.5665], ["Zr", "1a", 0.5304, 0.2753, 0.3072], ["Zr", "1a", 0.7154, 0.7514, 0.5435], ["Zr", "1a", 0.7502, 0.5302, 0.7932], ["Zr", "1a", 0.7606, 0.0516, 0.2936], ["Zr", "1a", 0.7913, 0.3319, 0.0431], ["Zr", "1a", 0.9702, 0.7902, 0.256], ["O", "1a", 0.0163, 0.2624, 0.0598], ["O", "1a", 0.0237, 0.7594, 0.0213], ["O", "1a", 0.2686, 0.4997, 0.5251], ["O", "1a", 0.4834, 0.3163, 0.5491], ["O", "1a", 0.5272, 0.7966, 0.0163], ["O", "1a", 0.5295, 0.0645, 0.8353], ["O", "1a", 0.7661, 0.8088, 0.3312], ["O", "1a", 0.7989, 0.5439, 0.5606], ["N", "1a", 0.027, 0.5778, 0.2982], ["N", "1a", 0.2115, 0.7601, 0.7532], ["N", "1a", 0.2248, 0.9924, 0.5147], ["N", "1a", 0.239, 0.5702, 0.0483], ["N", "1a", 0.28, 0.0764, 0.0576], ["N", "1a", 0.3011, 0.307, 0.821], ["N", "1a", 0.4841, 0.4934, 0.276], ["N", "1a", 0.4897, 0.8053, 0.5173], ["N", "1a", 0.5153, 0.0235, 0.3209], ["N", "1a", 0.7125, 0.5295, 0.0155], ["N", "1a", 0.7174, 0.7687, 0.7971], ["N", "1a", 0.7352, 0.2592, 0.2359], ["N", "1a", 0.7827, 0.2953, 0.7754], ["N", "1a", 0.9771, 0.0006, 0.7359], ["N", "1a", 0.9836, 0.2763, 0.5563], ["N", "1a", 0.9903, 0.0437, 0.25]], "relaxed_in": "r²SCAN", "starting_structure": "a calculated one from the Materials Project"}, "values": {"electron_mass_mₑ": 0.73, "electron_masses_by_direction_mₑ": {"at 6° from [011]": 0.64, "at 12° from [101]": 0.74, "at 12° from [110]": 0.86}, "electron_density_of_states_mass_mₑ": 0.73, "effective_density_of_conduction_states_at_300_K_per_cm3": 1.6e+19, "conduction_bottom_at": "Γ", "distance_to_the_next_conduction_band_eV": 0.65, "hole_mass_mₑ": 1.6, "hole_masses_by_direction_mₑ": {"at 18° from [1−1−1]": 1.1, "at 19° from the normal to the ab plane": 1.4, "at 2° from [110]": 6.2}, "hole_density_of_states_mass_mₑ": 1.9, "effective_density_of_valence_states_at_300_K_per_cm3": 6.7e+19, "valence_top_at": "zone-boundary point k = (0.5, 0.5, −0.5)", "distance_to_the_next_valence_band_eV": 0.13}, "ground_state": {"method": "r²SCAN", "program": "dft", "energy_above_hull_meV_per_atom": 0, "magnetic_order": "none"}, "run_times": {"this_property": ["r²SCAN single point with band energies, 5 runs (40 atoms, 3×3×3 k-mesh): from 33 s (bands at 63 k-points) to 3.0 min (bands at 320 k-points) on 16 vCPUs (AMD EPYC), summing to 11 min.", "BoltzTraP2, band interpolation and Boltzmann transport (40 atoms, 6 bands, 586 irreducible k-points): 6 s on 4 vCPUs (AMD EPYC).", "Together these used 2.9 vCPU-hours."]}}